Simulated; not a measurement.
{"formula": "Ba2YGaTe5", "space_group": "Cmc2_1", "property": "relaxed structure and ground state", "method": {"name": "BLYP", "program": "dft", "in_general": "The crystal is relaxed with density functional theory in a plane-wave PAW code, using BLYP, a GGA functional, with spin. DFT starts from a learned potential's guess (PET-MAD or PET-OMat) where that lies near the starting structure, and from the starting structure too where the guess goes far. A few collinear magnetic orders are tried wherever a moment survives, and the relaxation keeps the starting symmetry unless such an order lowers it. All this is at 0 K, for perfectly ordered crystals, without zero-point energy, spin–orbit coupling, a Hubbard U or long-range dispersion forces.", "caveats": ["Spin–orbit coupling, which is left out, may narrow or close this gap. In our tests on 257 tellurides, pooled over methods from PBE and r²SCAN to hybrids and G₀W₀, it took 0.2 eV off the gap in the median, and up to 0.6."]}, "structure": {"cell": {"a": 4.587, "b": 21.231, "c": 14.617}, "sites": [["Ba", "4a", 0, 0.1229, 0], ["Ba", "4a", 0, 0.1253, 0.3612], ["Y", "4a", 0, 0.2053, 0.6581], ["Ga", "4a", 0, 0.438, 0.2564], ["Te", "4a", 0, 0.05, 0.6486], ["Te", "4a", 0, 0.2952, 0.0149], ["Te", "4a", 0, 0.3138, 0.3097], ["Te", "4a", 0, 0.3482, 0.6786], ["Te", "4a", 0, 0.5009, 0.9137]], "relaxed_in": "BLYP", "starting_structure": "a measured one from the Crystallography Open Database", "before_relaxation": {"space_group": "Cmc2_1", "cell": {"a": 4.441, "b": 20.035, "c": 14.053}, "sites": [["Ba", "4a", 0, 0.1209, 0], ["Ba", "4a", 0, 0.1275, 0.3618], ["Y", "4a", 0, 0.2049, 0.6622], ["Ga", "4a", 0, 0.4413, 0.2583], ["Te", "4a", 0, 0.0449, 0.6501], ["Te", "4a", 0, 0.296, 0.0171], ["Te", "4a", 0, 0.3128, 0.3164], ["Te", "4a", 0, 0.3527, 0.6797], ["Te", "4a", 0, 0.4982, 0.919]]}}, "values": {"volume_Å3_per_atom": 39.54, "density_g_per_cm3": 5.0, "formation_energy_eV_per_atom": -1.395, "band_gap_eV": 0.52, "least_direct_gap_eV": 0.52, "magnetic_order": "none"}, "measured": ["Measured at 153 K: a = 4.441 Å, b = 20.035 Å and c = 14.053 Å (Yin et al., Inorganic Chemistry, 2012; COD 4330899). The relaxed volume is 13.8% larger. In the measured cell, the relaxed fractional coordinates put every atom within 0.11 Å of its measured place."], "notes_on_the_results": {"notes": ["Relaxed Ba₂YGaTe₅: space group Cmc2_1, 18 atoms in the primitive cell, 39.54 Å³ per atom, 5.00 g/cm³", "Neighbours: Ba1 has 8 Te at 3.53 to 4.26 Å. Ba2 has 7 Te (6 at 3.56 to 3.63 and 1 at 4.07 Å) [1 more Te at 4.50 Å]. Y has 6 Te at 3.05 to 3.30 Å [YTe₆ octahedron, angles 84 to 95°]. Ga has 4 Te (1 at 2.64, 1 at 2.75 and 2 at 2.79 Å) [GaTe₄ tetrahedron, angles 103 to 116°]. Te1 has 2 Ga at 2.79 Å (110° apart), 1 Y at 3.30 Å and 1 Ba at 4.26 Å. Te2 has 2 Y at 3.11 Å (95° apart) and 3 Ba (2 at 3.63 and 1 at 3.66 Å). Te3 has 1 Ga at 2.75 Å, 2 Y at 3.21 Å and 3 Ba (2 at 3.85 and 1 at 4.07 Å). Te4 has 1 Y at 3.05 Å and 4 Ba (2 at 3.53 and 2 at 3.56 Å). Te5 has 1 Ga at 2.64 Å and 4 Ba (2 at 3.61 and 2 at 3.68 Å).", "Formation energy: −1.395 eV per atom, from bcc Ba (space group Im-3m), hcp Y (space group P6_3/mmc), α-Ga (space group Cmce) and trigonal Te (space group P3_121).", "Magnetism: no moments survive from a start with parallel spins.", "Band gap (BLYP): 0.52 eV, direct, at Γ. Spin–orbit coupling, which is left out, may narrow or close this gap. In our tests on 257 tellurides, pooled over methods from PBE and r²SCAN to hybrids and G₀W₀, it took 0.2 eV off the gap in the median, and up to 0.6."]}, "run_times": {"this_calculation": ["BLYP single point, 2 runs (18 atoms): 64 s (20 k-points, spin-polarised) and 2.5 min (80 k-points) on 4 vCPUs (Intel Xeon).", "BLYP relaxation, 2 runs (18 atoms): 30 s (40 k-points, 9 steps) and 32 s (81 k-points, 2 steps) on 16 vCPUs.", "BLYP single point with band energies (18 atoms, 40 k-points, bands at 66 k-points): 53 s on 16 vCPUs (Intel Xeon).", "BLYP single point with band energies (18 atoms, 40 k-points, bands at 16 k-points): 89 s on 4 vCPUs (Intel Xeon).", "Together these used 51 vCPU-minutes."]}}